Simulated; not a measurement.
{"formula": "Li4CrReO6", "space_group": "C2", "property": "altermagnetism and spin splitting", "method": {"name": "r²SCAN+U (U = 1 eV on Cr)", "program": "dft", "known_error": "Its classing of a given order agreed with a second analysis for all 137 antiferromagnets in our tests, so it is as sure as the calculated order and structure."}, "notes": ["These values belong to the calculated collinear order, which may well not be the real one, and another order would have others.", "The values leave out spin–orbit coupling.", "The remaining notes are on the crystal's structure and ground state.", "The magnetic orders were compared without spin–orbit coupling, which is strong on Re, and can change which is lowest.", "r²SCAN+U can choose the wrong magnetic order, or give one to a crystal that really has none."], "caution": "The crystal's structure or ground state is in some doubt; see the notes after the results.", "structure": {"cell": {"a": 5.083, "b": 8.759, "c": 5.086, "beta": 109.49}, "sites": [["Li", "2a", 0, 0, 0], ["Li", "2a", 0, 0.3177, 0], ["Li", "2a", 0, 0.6733, 0], ["Li", "2b", 0, 0.1649, 0.5], ["Cr", "2b", 0, 0.8265, 0.5], ["Re", "2b", 0, 0.4986, 0.5], ["O", "4c", 0.2307, 0.6618, 0.7403], ["O", "4c", 0.2433, 0.4874, 0.2756], ["O", "4c", 0.249, 0.8378, 0.2706]], "relaxed_in": "r²SCAN+U (U = 1 eV on Cr)", "starting_structure": "a calculated one from the Open Quantum Materials Database"}, "values": {"is_altermagnet": false, "largest_spin_moment_within_a_sphere_μB": 2.4}, "ground_state": {"method": "r²SCAN+U", "program": "dft", "energy_above_hull_meV_per_atom": 42, "magnetic_order": "antiferromagnetic"}, "notes_on_the_results": {"notes": ["In the calculated order, spins are opposed in all of the Cr–Re pairs at 2.87 Å and in half at 2.95 Å. The real crystal's pattern can be another.", "It isn't an altermagnet, since a translation takes one spin's atoms to the other's, which makes the two spins' bands the same at every k-point. None of the orders that were searched is one.", "The remaining notes are on the crystal's structure and ground state.", "In its magnetic order, a distortion strains the crystal by up to 1.0% and shifts atoms by up to 0.06 Å, which is averaged out in the structure that is given.", "The crystal has moments on Re, which has no U, and in our tests on such compounds the gap in r²SCAN+U was typically a third of HSE06's."]}}